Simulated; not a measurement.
{"formula": "La4PtIn12", "space_group": "Im-3m", "property": "optical response and colour of a metal", "method": {"name": "r²SCAN", "program": "dft", "known_error": "In our tests on 21 metals, its reflectance near 633 nm missed the measured one by 4 percentage points in the median, but by 19 to 28 in copper, TiN and AuAl₂, and in an earlier test by 38 in VN."}, "notes": ["The spectrum is that of independent particles, without local fields or spin–orbit coupling. The free electrons' damping isn't calculated, but taken as 0.1 eV. The transitions between bands are smeared by 0.1 eV, and their lifetimes, which would smooth peaks and dips, are left out.", "A reflectance is a flat surface's at normal incidence, and the colour is that of its mirror reflection in daylight. They and ε are means over polarisations. The film is free-standing and has that mean ε, and the sunlight is AM1.5G. The sphere is far smaller than the wavelength, and a value for a range is a mean over photon energy.", "r²SCAN misplaces the f levels of La, so the transitions from or to them are unreliable.", "The lowest plasmon is taken as the first energy at which ε₁ rises through zero with an ε₂ under 2, or under 5 if that zero is sharp. The strongest peak of energy loss can lie far higher. Over 8 eV ε₁ often grazes zero, so the plasmon can be many eV wide, and another zero could have counted. Its energy hasn't been tested against measurement."], "values": {"unscreened_plasma_energy_of_free_electrons_eV": 3.2, "lowest_plasmon_eV": 11.81, "interband_onset_eV": null, "reflectance_percent": {"450 nm": 63, "550 nm": 67, "633 nm": 69, "650 nm": 69}, "permittivity_at_633_nm": {"ε1": -14, "ε2": 25}, "interband_ε2": {"0.5 eV": 98, "0.75 eV": 62, "1 eV": 55, "1.25 eV": 35, "1.5 eV": 35, "2 eV": 24, "3 eV": 9.2, "5 eV": 8.5}, "plasmonic_quality_−ε1/ε2_at_633_nm": 0.55, "colour_CIELAB": {"L*": 86, "a*": 0, "b*": 4, "C*": 4}, "sunlight_absorbed_by_an_opaque_piece_percent": 33, "daylight_through_a_10_nm_film_percent": 21, "absorption_of_a_small_sphere_in_water_um2_per_um3": {"400 to 700 nm": 17, "700 to 1350 nm": 3.8}, "mean_interband_ε2_from_800_to_2500_nm": 52}, "structure": {"cell": {"a": 9.592}, "sites": [["La", "8c", 0.25, 0.25, 0.25], ["Pt", "2a", 0, 0, 0], ["In", "12d", 0.25, 0, 0.5], ["In", "12e", 0.2852, 0, 0]], "relaxed_in": "r²SCAN", "starting_structure": "a calculated one from the Alexandria database"}, "ground_state": {"method": "r²SCAN", "program": "dft", "energy_above_hull_meV_per_atom": 3, "magnetic_order": "none"}, "notes_on_the_results": {"notes": ["With the transitions between bands, the lowest plasmon lies at 11.81 eV, where the mean ε₁ rises through zero and ε₂, with the free electrons' part, is 0.33.", "Up to 8 eV, the mean ε₂ of the transitions between bands has a local peak of 10 at 4.1 eV. It is already over 1 at 0.3 eV, the lowest energy that is looked at, so no onset is given. A clear window, in which it stays under 1 just above the plasmon, is looked for only where the plasmon lies under 5 eV.", "The absorption of a small sphere of it in water has no strong, clear peak between 0.5 and 5 eV, but rises to 63 μm² per μm³ by 5 eV. The sphere's plasmon needs ε₁ near −3.5 and a small ε₂."]}, "run_times": {"this_property": ["r²SCAN single point with independent-particle optics (17 atoms, 6×6×6 k-mesh, 284 bands, k·p interpolation between the k-points): 3.6 min on 4 vCPUs (AMD EPYC)."]}}